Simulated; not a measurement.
{"formula": "VPdAu", "space_group": "I4mm", "property": "magnetic ordering temperature, exchange couplings and magnons", "method": {"name": "r²SCAN linear response, with a classical Monte Carlo", "program": "The DFT code and UppASD 6.0.2"}, "notes": ["The spins are turned slightly, with all the electrons free to relax, and the energy is mapped on E = −Σ J e·e over pairs of unit vectors, so a positive J favours parallel spins.", "The Curie–Weiss temperature is much rougher than an ordering temperature, and can have the wrong sign where couplings compete.", "A coupling's neighbours are the number of such pairs that an atom of its first site has, on average.", "The values leave out spin–orbit coupling.", "The remaining notes are on the crystal's structure and ground state.", "r²SCAN can give a metal moments that are too large, or that the real one lacks, and can choose the wrong order.", "r²SCAN's large moments on V made several metals' volumes over 5% too large in our tests."], "caution": "Some of these results are doubtful; see the notes after them.", "values": {"neel_temperature_K": 431, "mean_field_temperature_K": 796, "curie_weiss_temperature_K": -1070, "model_keeps_the_order": true, "magnon_bandwidth_meV": 259, "fastest_magnon_speed_km_per_s": 90, "slowest_magnon_speed_km_per_s": 39, "mean_spins_with_what_they_induce_μB": {"V": 2.03}, "chief_couplings": [{"pair": "V–V", "distance_Å": 2.83, "neighbours": 4, "spins": "opposed", "J_meV": -56.8}, {"pair": "V–V", "distance_Å": 4.0, "neighbours": 4, "spins": "parallel", "J_meV": -14.7}, {"pair": "V–V", "distance_Å": 5.65, "neighbours": 4, "spins": "parallel", "J_meV": 7.0}, {"pair": "V–V", "distance_Å": 6.17, "neighbours": 4, "spins": "parallel", "J_meV": -2.1}, {"pair": "V–V", "distance_Å": 6.17, "neighbours": 4, "spins": "opposed", "J_meV": -1.5}, {"pair": "V–V", "distance_Å": 7.35, "neighbours": 8, "spins": "opposed", "J_meV": -1.6}, {"pair": "V–V", "distance_Å": 7.35, "neighbours": 8, "spins": "parallel", "J_meV": -1.1}, {"pair": "V–V", "distance_Å": 8.37, "neighbours": 8, "spins": "half opposed", "J_meV": 2.4}]}, "structure": {"cell": {"a": 2.827, "c": 11.675}, "sites": [["V", "2a", 0, 0, 0], ["Pd", "2a", 0, 0, 0.3463], ["Au", "2a", 0, 0, 0.6663]], "relaxed_in": "r²SCAN", "starting_structure": "a calculated one from the Alexandria database"}, "ground_state": {"method": "r²SCAN", "program": "dft", "energy_above_hull_meV_per_atom": 25, "magnetic_order": "antiferromagnetic"}, "notes_on_the_results": {"notes": ["In this calculation it is a metal.", "All of one atom's couplings add up to: V +209 meV. In such a sum each counts as positive where it favours this order. The model fades them out between 12 and 24 Å, and each sum is of the faded ones, though the chief couplings are given whole. In the model, parallel spins lie 242 meV per spin above this order, with the structure held.", "In the model this order is stable against every small turn, so no spiral, canting or other order lies lower.", "In one direction its order has next to no stiffness, since its layers or chains are hardly coupled or since couplings cancel, and a lone layer or chain of such spins never quite orders. So the Monte Carlo's figure is only an estimate: the temperature at which the order spreads across the finite sample that was simulated, or across one of its layers. Whether and where the real crystal orders would depend on its anisotropy and on quantum fluctuations, which are left out. Couplings that oppose this order cancel 33% of those that favour it. The Monte Carlo's figure is sensitive to errors in that share.", "The magnons are from linear spin-wave theory without anisotropy. The higher magnons would be broadened by the electrons' spin flips.", "The response is on a k-mesh of 972 points, with a smearing of 0.1 eV.", "A metal's distant couplings converge slowly. In our test on 142 metals of up to 16 atoms, by the force theorem, a k-mesh 1.5 times as fine, with the couplings faded out by 36 Å, changed the mean-field temperature by a median 1%. It changed those stiffnesses and magnon speeds that we would give as values by a median 3%, and one in ten by over 14%, and it reversed the order's stability against small turns in 9 of the metals.", "The remaining notes are on the crystal's structure and ground state.", "The crystal lies 25 meV per atom above another structure of this formula, one from Alexandria in space group C2/c.", "In its magnetic order, a distortion strains the crystal by up to 0.3%, which is averaged out in the structure that is given."]}, "run_times": {"this_property": ["r²SCAN single point (6 atoms, 200 k-points, spin-polarised, light settings): 8 s on 4 vCPUs (AMD EPYC).", "r²SCAN single point with exchange couplings (6 atoms, 972 k-points, spin-polarised): 8.5 min on 8 vCPUs (Intel Xeon).", "UppASD, classical Heisenberg Monte Carlo temperature scan with the model's ground state and spin waves (2 spins and 1,234 couplings per cell, supercells of some thousands of spins): 4.3 min on 4 vCPUs (Intel Xeon).", "Together these used 86 vCPU-minutes."]}}